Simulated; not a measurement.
{"formula": "CsSmMo2O8", "space_group": "P-3m1", "property": "Bader charges", "method": {"name": "r²SCAN, with Bader's analysis of the density", "program": "our DFT code", "known_error": "In our tests on ten compounds of lanthanides with 4f in the core, our DFT code's charge on the lanthanide was 0.03 to 0.08 e higher than VASP's, and no other element's differed by more."}, "notes": ["Sites are numbered by element in the order of the structure's list, and are given only where an element's atoms differ by 0.05 e or more.", "A Bader charge is not an oxidation state: in a salt it's usually smaller, and in an alloy it also counts how the atoms share the space.", "Our own script averages the atoms' charges, and gives any maximum of the density on a bond between two like atoms of a non-metal or metalloid to those atoms.", "The remaining notes are on the crystal's structure and ground state.", "Sm is calculated as trivalent, with its 4f electrons held in the core, so their moment and levels are left out. Its PAW file is pslibrary's, regenerated with an added f projector that was set by agreement with VASP.", "Sm's empty 4f level may really lie below the conduction band, and narrow the gap.", "The gap in r²SCAN is usually too narrow, unless a real 4f level lies inside it."], "structure": {"cell": {"a": 6.074, "c": 8.254}, "sites": [["Cs", "1a", 0, 0, 0], ["Sm", "1b", 0, 0, 0.5], ["Mo", "2d", "1/3", "2/3", 0.2581], ["O", "2d", "1/3", "2/3", 0.0495], ["O", "6i", 0.173, 0.827, 0.3276]], "relaxed_in": "r²SCAN", "starting_structure": "a calculated one from the Open Quantum Materials Database"}, "values": {"mean_charges_e": {"Cs": 0.91, "Sm": 2.33, "Mo": 2.73, "O": -1.09}, "charges_of_unlike_sites_e": {"O1": -0.96, "O2": -1.13}, "mean_basin_volumes_Å3": {"Cs": 36.9, "Sm": 16.1, "Mo": 11.7, "O": 20.2}}, "ground_state": {"method": "r²SCAN", "program": "our DFT code", "energy_above_hull_meV_per_atom": 39, "magnetic_order_without_4f_moments": "none"}, "notes_on_the_results": {"notes": ["The basins leave out 10% of the cell, where the density is under 0.001 electrons per bohr³.", "The remaining notes are on the crystal's structure and ground state.", "The crystal lies 39 meV per atom above another structure of this formula, one from the Materials Project in space group P2/c."]}, "run_times": {"this_property": ["Our DFT code, r²SCAN single point with Bader charges (12 atoms, 144 k-points): 22 s on 4 vCPUs (Intel Xeon)."]}}